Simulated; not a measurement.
{"film": "amorphous In–Ga–Zn oxide (In:Ga:Zn = 2:1:3)", "defect": "one added H", "method": "Plane-wave PAW DFT in VASP 6.6.1, with the potentials In_d, Ga_d_GW, Zn, O and H, at 450 eV, in a periodic amorphous cell of about 72 metal atoms, made self-consistent at the one k-point (¼, ¼, ¼). Each run begins with a rough one in PBEsol, which in a charged cell gives a BRMIX warning, as it starts from neutral atoms. Every run is a single point at a structure that r²SCAN relaxed in our DFT code, in a cell that a learned potential had quenched. A defect's structure is a minimum from a search about one site. It needn't be the lowest there, nor its charge the stable one. The cell has one defect for about 100 O, and a uniform background cancels any charge. Its O are matched to the perfect film's by the least movement, which also names any vacant site, and a distance from the defect is from the nearest of that site and its H. r²SCAN and LAK are meta-GGAs, and HSE06 is a screened hybrid. A quadrupole coupling, as NMR sees it, is C_Q = eQV_zz/h, where V_zz is the largest principal value in size of the electric field gradient at the nucleus, with the atoms at rest and no spin. η is that tensor's asymmetry, from 0 to 1, and near 1 the sign of C_Q means little. Q is 2.85783 for ²H, −25.58 for ¹⁷O, 772 for ¹¹⁵In, 107 for ⁷¹Ga and 122 for ⁶⁷Zn, in mb (Pyykkö, Mol. Phys. 116, 1328, 2018), the last good to 8%. The cores are frozen, so their polarisation is left out. The atoms described are any H, any hydroxyl's O, the nearest metal to any H on metal and, where electrons are trapped, the nearby metal or pair of metals whose spheres gain most s electrons in r²SCAN. Beside an H, those must also match the metals that hold the electrons in our DFT code. If that leaves no O or no metal, the most changed one is added, which is that within 4 Å whose 1s level the defect moves most, up or down. In, Ga and Zn count as bonded to O within 2.65, 2.35 and 2.5 Å, and to H within 2.45, 2.2 and 2.25, and H to O within 1.3.", "film's_making": "The film is modelled by 7 cubic, periodic and stoichiometric cells of 162 atoms, with no surface and no hydrogen of their own. A learned potential cooled each from a melt, at 10 K/ps from 1,900 to 700 K, at no pressure. 3 more of this film's cells were dropped for beginning to crystallise. r²SCAN relaxed the cells to zero pressure, though a cube keeps a shear stress of about 1 GPa, and aged them: it put a vacancy (neutral, and +2) or a proton at each O, or a hydride beside each metal atom, relaxed, undid that and relaxed again, and kept any form that was over 0.04 eV lower with no O–O or metal–metal bond. A wider search can still find lower ones. A sputtered or ALD film isn't made so, and its structure may differ.", "known_errors": "Against PySCF's r²SCAN with all electrons in 11 small molecules, the gradients at In, Ga and Zn were on average 10 to 12% too small with the usual potentials, and 2 to 4% with semicore ones, which free the next s and p shells. With either they were about 4% too small at O, and 3% too large at H. In four cells of amorphous InGaZnO₄, semicore potentials raised In's by 10%, Ga's by 9% and Zn's by 4%. No value here is corrected for that. In five defects' cells with the usual potentials, a cutoff of 600 eV or four k-points moved an element's in r²SCAN by under 1% on average. No larger cell was tried, and no second code has repeated a film.", "lab_check": "Against seven measured couplings of Zn, Ga and O in crystalline oxides and hydroxides, r²SCAN's median miss was 20%, which misses our bar of 15%, LAK's 20% and HSE06's 18%. r²SCAN's were 20 to 26% too small at three Ga, 43% at the one Zn, and up to 17% too large at three O. With semicore potentials, which we tried afterwards, its median miss was 18%. We found none at In or H, or in a film.", "series": "Quadrupole couplings: added H atoms in amorphous In–Ga–Zn oxide (In:Ga:Zn = 2:1:3)", "cell": {"name": "cell 4, site 117", "atoms_with_no_defect": "In24 Ga12 Zn36 O90", "side_Å": 12.63, "film's_density_g/cm³": 6.06}, "charge": "+1", "hydrogen_is": "a hydroxyl", "atoms_within_4_Å_of_the_defect_or_described_below,_by_their_numbers_in_this_cell,_xyz_in_Å": "H 162: 0.00 0.00 0.00; O 118: -0.85 0.16 -0.47; O 141: 1.33 -1.04 0.84; Zn 49: -1.92 -1.46 -0.11; Zn 52: -0.14 0.80 -2.33; Zn 65: -1.71 1.89 -0.08; O 106: 1.07 2.01 -1.53; Ga 29: 1.07 -2.70 0.07; O 157: -0.75 -3.01 0.12; Zn 39: -1.82 0.10 2.59; In 23: 3.12 0.17 0.64; Zn 48: 1.28 -1.06 2.76; O 114: 1.46 -2.40 -1.70; O 134: 2.39 2.00 1.43; O 117: -2.64 1.57 1.62; O 100: -2.57 -1.59 1.72; O 88: -0.76 3.43 0.72; O 140: -0.32 -0.69 -3.53; O 78: 3.40 0.02 -1.44; O 96: -0.44 -0.92 3.56; Zn 71: 1.09 3.37 1.20; O 119: -3.27 -1.72 -1.42", "about_this_form": ["The film doesn't go back once this defect is undone, so its changes include a lasting rearrangement."], "nuclei": [{"nucleus": "²H of atom 162", "is": "a hydroxyl's H", "neighbours_(and_how_many_O_each_metal_has)": "nearest O at 0.986 and 1.89 Å; its O has Zn at 1.97 Å (4 O), Zn at 1.97 Å (4 O), Zn at 2.10 Å (4 O)", "C_Q_MHz": {"r²SCAN": 0.235, "LAK": 0.234, "HSE06": 0.235}, "η": {"r²SCAN": 0.01, "LAK": 0.02, "HSE06": 0.01}}, {"nucleus": "¹⁷O of atom 118", "is": "a hydroxyl's O", "neighbours_(and_how_many_O_each_metal_has)": "Zn at 1.97 Å (4 O), Zn at 1.97 Å (4 O), Zn at 2.10 Å (4 O); H at 0.986 Å", "from_the_defect_Å": 0.99, "in_the_perfect_film": "Zn at 1.91 Å (4 O), Zn at 1.92 Å (4 O), Zn at 1.98 Å (4 O), Zn at 2.07 Å (4 O)", "moved_from_there_Å": 1.05, "in_the_perfect_film_in_r²SCAN": {"C_Q_MHz": -1.43, "η": 0.9}, "C_Q_MHz": {"r²SCAN": -5.07, "LAK": -5.34, "HSE06": -5.15}, "η": {"r²SCAN": 0.51, "LAK": 0.43, "HSE06": 0.52}}, {"nucleus": "⁶⁷Zn of atom 52", "is": "the most changed metal within 4 Å", "neighbours": "O at 1.88, 1.92, 2.10 and 2.11 Å; nearest metal Zn at 2.76 Å", "from_the_defect_Å": 2.46, "in_the_perfect_film": "O at 1.89, 1.94, 1.98 and 2.20 Å; nearest metal Zn at 2.76 Å", "moved_from_there_Å": 0.09, "in_the_perfect_film_in_r²SCAN": {"C_Q_MHz": 28.6, "η": 0.89}, "C_Q_MHz": {"r²SCAN": -33.3, "LAK": -33.7, "HSE06": -35.0}, "η": {"r²SCAN": 0.55, "LAK": 0.56, "HSE06": 0.51}}], "other_atoms_within_4_Å": {"columns": "the atom (and its neighbours), its distance from the defect in Å, C_Q in MHz in the perfect film in r²SCAN, the same here in r²SCAN, LAK and HSE06, and η here in r²SCAN", "rows": ["O 141 (InGaZn) 1.89 3.97 -3.18 -3.04 -3.32 0.82", "Zn 49 (4 O) 2.42 -18.8 -10.9 -11.0 -11.3 0.81", "Zn 65 (4 O) 2.55 -20.5 11.3 11.5 11.6 0.74", "O 106 (InZn2) 2.74 3.44 3.54 3.28 3.69 0.52", "Ga 29 (4 O) 2.90 5.2 -6.2 -6.2 -6.6 0.77", "O 157 (Ga2Zn) 3.10 4.74 4.55 4.23 4.74 0.59", "Zn 39 (4 O) 3.17 -21.2 -20.7 -21.0 -21.7 0.46", "In 23 (6 O, was 5 O) 3.19 265 254 250 266 0.19", "Zn 48 (4 O) 3.22 20.0 19.4 19.8 19.7 0.61", "O 114 (InGa2) 3.28 4.52 4.40 4.11 4.58 0.33", "O 134 (InGaZn, was InGaZn2) 3.43 2.71 4.49 4.14 4.74 0.11", "O 117 (In2Zn2) 3.47 -2.52 -2.29 -2.16 -2.39 0.94", "O 100 (Zn4) 3.48 2.81 2.62 2.46 2.69 0.38", "O 88 (InZn3) 3.58 -2.11 -1.84 -1.79 -1.83 0.71", "O 140 (InZn2) 3.61 -3.48 -3.41 -3.24 -3.61 0.84", "O 78 (In3) 3.69 4.64 3.92 3.56 4.22 0.34", "O 96 (InZn4) 3.70 1.11 1.12 1.06 1.19 0.91", "Zn 71 (4 O) 3.74 -23.2 -22.6 -22.8 -23.6 0.37", "O 119 (InGaZn) 3.96 -5.21 5.95 5.58 6.19 0.72"]}, "run_times": ["r²SCAN ground state, with core levels and field gradients, in VASP, 2 runs (162 to 163 atoms): 672 to 774 s each on 16 vCPUs (AMD EPYC, Intel Xeon).", "LAK ground state, with core levels and field gradients, in VASP (163 atoms): 568 s on 16 vCPUs (Intel Xeon).", "HSE06 ground state, with core levels and field gradients, in VASP (163 atoms): 3,299 s on 16 vCPUs (AMD EPYC)."]}